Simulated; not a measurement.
{"formula": "Sr2Au3Zn4In", "space_group": "P-4m2", "property": "plasma frequency and Fermi velocity", "method": {"name": "r²SCAN", "program": "The DFT code and BoltzTraP2 26.3.1", "known_error": "In our tests on 28 metals, its plasma frequencies missed the measured ones by 13% in the median and were mostly too high, most of all in the magnets Fe and FeSn, at 1.7 and 2.6 times the measured."}, "notes": ["BoltzTraP2 interpolated the bands from 1536 irreducible k-points. The sums over the Fermi surface are at 300 K, without spin–orbit coupling. The plasma frequency is Drude's, unscreened. All electrons are taken to have one mean free path λ, which isn't calculated. Correlations that make electrons heavier are left out."], "structure": {"cell": {"a": 4.391, "c": 11.221}, "sites": [["Sr", "2g", 0, 0.5, 0.2556], ["Au", "1a", 0, 0, 0], ["Au", "2g", 0, 0.5, 0.6293], ["Zn", "1c", 0.5, 0.5, 0.5], ["Zn", "1d", 0, 0, 0.5], ["Zn", "2g", 0, 0.5, 0.8593], ["In", "1b", 0.5, 0.5, 0]], "relaxed_in": "r²SCAN", "starting_structure": "a calculated one from the Alexandria database"}, "values": {"plasma_frequency_eV": 5.16, "rms_fermi_velocity_1e5_m_per_s": 6.77, "resistivity_times_mean_free_path_1e-16_ohm_m2": 13.8, "lowest_plasma_frequency_eV": 3.27, "highest_plasma_frequency_eV": 5.88, "resistivity_times_mean_free_path_along_best_axis_1e-16_ohm_m2": 10.6, "resistivity_times_mean_free_path_along_worst_axis_1e-16_ohm_m2": 34.7}, "ground_state": {"method": "r²SCAN", "program": "dft", "energy_above_hull_meV_per_atom": 16, "magnetic_order": "none"}, "notes_on_the_results": {"notes": ["The plasma frequency is 5.88 eV in the ab plane and 3.27 along c, with a root mean square of 5.16. On their own k-mesh, these sums have 0.48 states per eV and atom at the Fermi level.", "The resistivity times λ is 10.6 × 10⁻¹⁶ Ω m² in the ab plane and 34.7 along c, with a harmonic mean of 13.8."]}, "run_times": {"this_property": ["r²SCAN single point with band energies (10 atoms, 196 k-points, bands at 50 k-points): 25 s on 4 vCPUs (AMD EPYC).", "r²SCAN single point with band energies, 9 runs (10 atoms, 196 k-points): from 15 s (bands at 105 k-points) to 45 s (bands at 320 k-points) on 16 vCPUs (AMD EPYC), summing to 5.2 min.", "BoltzTraP2, band interpolation and Boltzmann transport, 5 runs (10 atoms): from 13 s (9 bands, 50 irreducible k-points) to 33 s (10 bands, 1,536 irreducible k-points) on 4 vCPUs (AMD EPYC), summing to 92 s.", "Together these used 90 vCPU-minutes."]}}